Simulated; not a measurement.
{"formula": "LaScPd3", "space_group": "P2_1/c", "property": "orbital make-up of the electronic states", "method": {"name": "r²SCAN, with Löwdin's projections of the states", "program": "our DFT code", "known_error": "In our tests on 61 crystals, our DFT code and VASP agreed within 0.05 eV on a centre and 1 point on a share nine times in ten, but another choice of orbitals often changes a share by 10 to 60% of itself, and typically moves a centre by 0.1 eV, or by 0.3 for an early metal's d and 0.7 for a metal's p."}, "notes": ["Our DFT code projects the states on free atoms' orbitals, made orthogonal by Löwdin's method, and our own script averages over energy, so counts and shares are approximate.", "A shell's centre is the mean energy of the middle 80% of its filled states, over all its element's atoms, and its marks are the means around their 10% and 90% points. Its count includes its share of the bonds, so a formally empty shell has one too.", "Energies are from the Fermi level, and states are counted down to −12 eV, or −17 for La 5d and Sc 3d. A shell may have gaps between its marks, so its centre is a mean and needn't be a level. Weight in a distant band can pull a mark far out, and the centre too.", "Densities of states are of both spins, and are converged to about 5%, except beside narrow peaks and in dips. Those at the Fermi level are averaged over about 0.1 eV, so beside a steep edge they take in its tail.", "The rest of the states lies in shells that aren't named, such as most elements' outer s, or in no orbital, as between the atoms. Most metals' empty p shells aren't projected on, so their neighbours' counts and shares take in part of that weight.", "The d shells of La and Sc are wide enough to take in part of the neighbours' states, so their weight in the filled states and at the Fermi level can be too high.", "The f shell of La is empty in the free atom, so its count is mixed in from other states, and its weight in the filled states and at the Fermi level depends much on the projection."], "structure": {"cell": {"a": 9.848, "b": 5.61, "c": 7.268, "beta": 94.8}, "sites": [["La", "4e", 0.1318, 0.1301, 0.1993], ["Sc", "4e", 0.445, 0.6499, 0.6733], ["Pd", "4e", 0.113, 0.6478, 0.0468], ["Pd", "4e", 0.2872, 0.5664, 0.3648], ["Pd", "4e", 0.3701, 0.1004, 0.511]], "relaxed_in": "r²SCAN", "starting_structure": "a calculated one from the Alexandria database"}, "values": {"filled_shells": {"La 5d": {"electrons_per_atom": 2.1, "centre_eV": -2.44, "lower_mark_eV": -4.4, "upper_mark_eV": -0.3}, "La 4f": {"electrons_per_atom": 0.2, "centre_eV": -2.41, "lower_mark_eV": -4.1, "upper_mark_eV": -0.3}, "Sc 3d": {"electrons_per_atom": 1.7, "centre_eV": -2.39, "lower_mark_eV": -4.4, "upper_mark_eV": -0.3}, "Pd 4d": {"electrons_per_atom": 9.3, "centre_eV": -3.22, "lower_mark_eV": -4.4, "upper_mark_eV": -1.9}}, "states_at_the_fermi_level_per_eV_per_atom": 0.51, "mean_states_per_eV_per_atom_in_ranges_from_the_fermi_level": {"−1.5 to 0 eV": 0.49, "−0.3 to 0 eV": 0.56, "0 to 0.3 eV": 0.52, "0 to 1.5 eV": 0.8}, "shares_at_the_fermi_level_percent": {"La 5d": 28, "Sc 3d": 26, "Pd 4d": 15, "La 4f": 2, "the rest": 28}, "states_at_the_fermi_level_per_eV_per_atom_of_its_element": {"La 5d": 0.72, "La 4f": 0.063, "Sc 3d": 0.68, "Pd 4d": 0.13}}, "ground_state": {"method": "r²SCAN", "program": "our DFT code", "energy_above_hull_meV_per_atom": 61, "magnetic_order": "none"}, "notes_on_the_results": {"notes": ["Within 1.5 eV of the Fermi level the density of states, per eV and atom and averaged over about 0.1 eV, is highest (1.16) at +1.25 eV. Within 1.5 eV of the Fermi level it is lowest (0.33) at −0.50 eV."]}, "run_times": {"this_property": ["Our DFT code, r²SCAN single point with density of states (20 atoms, 140 k-points, 756-point k-mesh for the density of states): 2.9 min on 16 vCPUs (Intel Xeon)."]}}